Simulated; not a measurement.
{"formula": "CuFeI2Br2", "space_group": "P1", "property": "magnetic ground state among collinear orders", "method": {"name": "r²SCAN+U+rVV10 (U = 2.5 eV on Fe)", "program": "dft", "known_error": "On oxides and halides with a U in our tests, it told rightly whether a magnet has a net moment or is an antiferromagnet in 158 of 184, missed measured ordered moments by 0.3 μB on average, and gave an order to 10 of 11 that really have none. Its competing phases and elements may have used any of our builds. Put on one zero, their energies agreed within 0.13 meV per atom in nine of ten, but about one magnetic run in fifty ended in another state."}, "notes": ["The moments are spins alone, and a site's is that within a sphere whose radius is about 0.4 of its atom's shortest bond.", "A label such as I1 counts that element's sites, in the structure's order.", "The values with spin–orbit coupling rest on a further run, with no atom moved and the spins started along c. All the others leave it out.", "r²SCAN binds monovalent Cu in halides too weakly against divalent Cu and the metal, by 0.3 to 0.5 eV for each Cu atom in our tests against measurement. So it makes the real CuCl, CuBr and CuI unstable, and halides with less Cu too stable.", "In our tests on five chlorides and bromides, the gap in r²SCAN with a U was up to 1.5 eV too narrow."], "caution": "Some of these results are doubtful; see the notes after them.", "values": {"magnetic_order": "antiferromagnetic", "kind_of_order_is_decided_in_this_method": true, "net_moment_μB_per_formula_unit": 0.0, "site_moments_μB": {"Fe": [3.77, -3.77], "I1": [0.11, -0.11], "I2": [0.11, -0.11], "Br1": [0.1, -0.1], "Br2": [0.1, -0.1]}, "with_spin_orbit": {"sizes_of_spin_moments_μB": {"Fe": 3.75}}, "without_it_on_the_same_k_points": {"sizes_of_spin_moments_μB": {"Fe": 3.77}}, "list_of_orders": [{"order": "the ground state's order (spins opposed in none of the Fe–Fe pairs at 5.83 Å and all at 6.84 Å)", "energy_meV_per_magnetic_atom": -16.8}, {"order": "spins opposed in half of the Fe–Fe pairs at 5.83 Å and none at 6.84 Å", "energy_meV_per_magnetic_atom": -15.4}, {"order": "spins opposed in half of the Fe–Fe pairs at 5.83 Å and all at 6.84 Å", "energy_meV_per_magnetic_atom": -14.9}, {"order": "spins opposed in all of the Fe–Fe pairs at 5.83 Å and none at 6.84 Å", "energy_meV_per_magnetic_atom": -10.5}, {"order": "parallel spins", "energy_meV_per_magnetic_atom": 0}]}, "structure": {"cell": {"a": 5.838, "b": 5.832, "c": 6.836, "alpha": 114.19, "beta": 114.25, "gamma": 90.28}, "sites": [["Cu", "1a", 0, 0, 0], ["Fe", "1a", 0.2287, 0.7586, 0.5], ["I", "1a", 0.3775, 0.3873, 0.248], ["I", "1a", 0.6162, 0.1379, 0.7495], ["Br", "1a", 0.1214, 0.6379, 0.7499], ["Br", "1a", 0.8781, 0.8746, 0.2491]], "relaxed_in": "r²SCAN+U+rVV10 (U = 2.5 eV on Fe)", "starting_structure": "a calculated one from the Open Quantum Materials Database"}, "ground_state": {"method": "r²SCAN+U+rVV10", "program": "dft", "energy_above_hull_meV_per_atom": 108}, "notes_on_the_results": {"notes": ["By their coarse meshes of k-points, the list's energies can be several meV off.", "Spins are parallel out to 5.83 Å, and opposed in all of the Fe–Fe pairs at 6.84 Å and in all at 6.93 Å. The spins form alternating (001) layers, 5.6 Å apart.", "This is the lowest state found from nine collinear starts. The list's distances and energies, per Fe, are from rougher runs with fewer k-points, on the structure relaxed from parallel spins. With the full k-points, and relaxed only where that promised a gain, this state lies 16.7 meV per Fe below parallel spins. Relaxing this order promised next to no gain, so its structure is the one to which the parallel start relaxed. The list leaves out further states, from −8.4 up."]}}